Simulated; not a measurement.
{"formula": "CuMgP2O7", "space_group": "P-1", "property": "band gap", "method": {"name": "HSE06, without phonons or spin–orbit coupling", "program": "dft", "known_error": "In our tests on nine magnetic oxides of copper, HSE06's gap was always wider than the measured one, by 1.4 eV on average."}, "notes": ["Whether the gap is direct is judged in the zone of the magnetic cell, which is twice as large as the crystal's primitive cell and folds its bands.", "Excitations within a partly filled d shell can absorb light far below this gap.", "The remaining notes are on the crystal's structure and ground state.", "r²SCAN can choose the wrong magnetic order, or give one to a crystal that really has none."], "caution": "The crystal's structure or ground state is in some doubt; see the notes after the results.", "values": {"band_gap_eV": 4.37, "gap_type": "indirect", "least_direct_gap_eV": 4.41, "sizes_of_the_largest_moments_within_atomic_spheres_μB": {"Cu": 0.79}}, "structure": {"cell": {"a": 6.109, "b": 6.259, "c": 7.174, "alpha": 69.49, "beta": 75.84, "gamma": 80.93}, "sites": [["Cu", "2i", 0.1661, 0.0922, 0.2772], ["Mg", "2i", 0.4427, 0.2846, 0.6948], ["P", "2i", 0.1039, 0.6387, 0.1733], ["P", "2i", 0.3379, 0.7896, 0.7344], ["O", "2i", 0.1284, 0.2536, 0.8585], ["O", "2i", 0.1125, 0.3926, 0.3085], ["O", "2i", 0.1478, 0.9479, 0.647], ["O", "2i", 0.2413, 0.7851, 0.2303], ["O", "2i", 0.2502, 0.6231, 0.9552], ["O", "2i", 0.4485, 0.63, 0.6139], ["O", "2i", 0.507, 0.9379, 0.7486]], "relaxed_in": "r²SCAN", "starting_structure": "a calculated one from the Alexandria database"}, "ground_state": {"method": "r²SCAN", "program": "dft", "energy_above_hull_meV_per_atom": 27, "band_gap_eV": 1.93, "magnetic_order": "antiferromagnetic"}, "notes_on_the_results": {"notes": ["The remaining notes are on the crystal's structure and ground state.", "The crystal lies 27 meV per atom above another structure of this formula, one from the Materials Project in space group P-1 too but with its atoms arranged differently."]}, "run_times": {"this_property": ["HSE06 single point with band energies (44 atoms, 18 k-points, bands at 8 k-points, spin-polarised): 91 s on 32 vCPUs (AMD EPYC)."]}}